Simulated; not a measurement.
{"title": "The residual resistivity of TiSi2 (C54) with Ta on sites of Ti, 2.9 for each 100 of all its sites, which is 9% of its Ti sites", "composition, at.%": {"Ti": 30.5, "Si": 66.7, "Ta": 2.9}, "the perfect crystal": "TiSi2 (C54), Fddd (70)", "series": ["The residual resistivity of TiSi2 (C54) with Ta on sites of Ti", "The residual resistivity of TiSi2 (C54) with defects, about 3 for each 100 of all the crystal's sites", "The residual resistivity of silicides with Ta on sites of the other element, about 3 for each 100 of all the crystal's sites"], "method": "The Kubo–Greenwood formula, summed by our own script on the levels and velocities of plane-wave PAW DFT in VASP 6.6.1, in r²SCAN, PBEsol and LDA, all on structures that PBEsol relaxed at 400 eV on 2×2×2 k-points. Each method has one self-consistent run on each cell, on 8 other inequivalent k-points, at 400 eV, with a Gaussian smearing of 0.1 eV and the PBE PAW datasets Si, Ti_pv and Ta. The runs have no spin, and no moments were tried. A periodic cell conducts perfectly by itself, so each one's conductivity, as a mean over directions, was summed with an added scattering rate η of 0.1 to 0.5 eV (a Lorentzian's half width), and fitted to 1/(ρ + aη) + cη. The result is the cells' mean ρ, and the extrapolation is our own. The atoms are at rest, so it leaves out phonons, as well as grain boundaries, surfaces, spin–orbit coupling and localisation beyond the cell.", "structures found by": "Three supercells of different shapes each had 70 Ti and 140 Si sites. In each, 6 random Ti atoms were replaced by Ta. Each cell was shaken and relaxed on the learned potential PET-MAD, and PBEsol then relaxed its atoms and its cell. The disorder is frozen in, and wasn't annealed. We didn't calculate whether the crystal would hold so much, or would hold it in this form, so a real film may instead have other defects, clusters or a second phase.", "our tests": "We compared about 680 of our results with about 3 defects for each 100 sites, in PBEsol, with the dilute limit by another method and program, which they needn't match exactly. In hosts with ample carriers, about 530 defects with no spin gave a median of 0.99 times that limit, with four fifths between 0.78 and 1.22 times, and all between 0.3 and 2.5. Another 70 weak scatterers, whose limit is under 5 µΩ·cm, gave 0.8 to 2.3 times, and 34 that were run with spin 0.2 to 1.9. In semimetals and other hosts with few carriers, 46 gave 0.1 to 3.3 times. That leaves out the cases that we call unresolved and ten whose guests lay in another place, and no larger amount was compared. The functionals share these errors, so their spread is no bound on them.", "lab check": "This method narrowly passed its lab check on crystals. r²SCAN (or PBEsol, for three with moments) was off by a factor of 1.32 on average, where our limit for passing is 1.35, against the measured residual resistivities of 21 crystals with 2 to 26% of vacancies or solutes. It gave 0.6 to 1.3 times the measured value, but 3.5 times for one nitride whose perfect crystal is unstable. It put in the right order all ten pairs that differ only in amount, and whose measured values differ by over 20%. None had interstitials or exchanged atoms, and none was of NiAl, TiN, Ru, Mo, Rh or Ir.", "doubts": ["The perfect crystal should give zero, but gives 1.1 µΩ·cm in r²SCAN, 1.4 µΩ·cm in PBEsol and 1.4 µΩ·cm in LDA, as the fit can take low transitions between a crystal's own bands for scattering. This value may be too high by about as much.", "Some of these results are doubtful; see the notes after them."], "the methods' range, as % of their mean": 7, "each element's rough share of the states at the Fermi level within the atoms' spheres, in r²SCAN, %": {"Ti": 77, "Si": 18, "Ta": 6}, "the first cell": {"vectors, Å": [[-4.763, -12.268, 4.253], [4.769, 4.094, 12.777], [-11.917, 8.184, 4.258]], "atoms, Å": [["Si", -15.51, -3.34, 10.66], ["Si", -3.58, -8.88, 6.39], ["Si", -14.3, -2.75, 12.77], ["Si", -2.41, -5.39, 8.5], ["Si", -3.55, -3.38, 6.39], ["Si", -3.56, -0.69, 6.39], ["Si", -2.38, -2.74, 8.52], ["Si", -2.38, 2.75, 8.52], ["Si", -1.18, 0.72, 6.39], ["Si", -1.2, 3.38, 6.39], ["Si", 0.0, 1.34, 8.52], ["Si", -4.77, -5.43, 12.77], ["Si", -3.59, -7.47, 10.64], ["Si", -3.6, -4.78, 10.64], ["Si", -2.41, -6.87, 12.79], ["Si", -2.38, -1.33, 12.77], ["Si", -1.19, -3.36, 10.64], ["Si", -1.19, -0.69, 10.65], ["Si", 0.0, -2.74, 12.77], ["Si", -0.02, 2.78, 12.75], ["Si", 1.19, 0.71, 10.64], ["Si", 1.2, 3.39, 10.65], ["Si", 2.41, 1.31, 12.75], ["Si", -2.39, -5.42, 17.03], ["Si", -1.19, -7.47, 14.9], ["Si", -1.19, -4.79, 14.9], ["Si", -4.79, -10.92, 4.25], ["Si", -4.76, -5.44, 4.25], ["Si", 1.19, -3.38, 14.9], ["Si", 1.2, -0.72, 14.9], ["Si", -2.38, -6.83, 4.26], ["Si", -2.36, -1.31, 4.28], ["Si", -1.17, -3.39, 2.13], ["Si", -1.17, -0.69, 2.13], ["Si", -11.91, 5.43, 8.52], ["Si", -4.77, -9.51, 8.51], ["Si", -5.95, 0.74, 6.38], ["Si", -5.96, 3.4, 6.39], ["Si", -4.76, 1.35, 8.52], ["Si", -9.53, -5.44, 12.77], ["Si", -3.57, 4.8, 6.39], ["Si", -8.34, -4.8, 10.64], ["Si", -2.38, 5.43, 8.52], ["Si", -7.12, -1.34, 12.77], ["Si", -5.95, -3.37, 10.65], ["Si", -5.96, -0.7, 10.64], ["Si", -4.76, -2.75, 12.78], ["Si", -4.76, 2.76, 12.77], ["Si", -3.57, 0.72, 10.64], ["Si", -3.57, 3.39, 10.64], ["Si", -2.38, 1.34, 12.77], ["Si", -2.38, 6.84, 12.78], ["Si", -1.19, 4.81, 10.65], ["Si", -5.96, -4.79, 14.9], ["Si", 0.0, 5.44, 12.78], ["Si", -4.76, -1.34, 17.03], ["Si", -3.57, -3.38, 14.9], ["Si", -3.57, -0.71, 14.9], ["Si", -2.38, -2.75, 17.03], ["Si", -7.17, -1.31, 4.23], ["Si", -1.21, 0.71, 14.9], ["Si", -1.2, 3.4, 14.9], ["Si", -4.77, -2.81, 4.26], ["Si", -4.76, 2.75, 4.26], ["Si", -3.57, 0.73, 2.13], ["Si", -8.34, -8.87, 6.38], ["Si", -2.38, 1.34, 4.26], ["Si", -7.15, -5.43, 8.52], ["Si", -5.96, -7.48, 6.38], ["Si", -5.95, -4.82, 6.39], ["Si", -4.77, -6.84, 8.51], ["Si", -4.74, -1.31, 8.54], ["Si", -8.34, 4.8, 6.39], ["Si", -8.32, 7.44, 6.41], ["Si", -7.15, 5.43, 8.52], ["Si", -11.93, -1.34, 12.77], ["Si", -10.71, -3.39, 10.64], ["Si", -10.75, -0.73, 10.63], ["Si", -9.53, -2.77, 12.78], ["Si", -9.53, 2.78, 12.77], ["Si", -8.31, 0.75, 10.62], ["Si", -8.34, 3.39, 10.64], ["Si", -7.12, 1.35, 12.77], ["Si", -7.15, 6.85, 12.77], ["Si", -5.95, 4.8, 10.65], ["Si", -5.96, 7.48, 10.65], ["Si", -4.77, 5.43, 12.77], ["Si", -9.53, -1.33, 17.03], ["Si", -8.33, -3.38, 14.9], ["Si", -8.31, -0.73, 14.92], ["Si", -7.14, -2.75, 17.03], ["Si", -7.17, 2.79, 17.01], ["Si", -5.96, 0.71, 14.9], ["Si", -5.95, 3.39, 14.9], ["Si", -4.74, 1.31, 17.01], ["Si", -9.53, 2.74, 4.25], ["Si", -3.58, 4.81, 14.9], ["Si", -3.57, 7.48, 14.9], ["Si", -7.15, 1.34, 4.25], ["Si", -11.9, -5.44, 8.51], ["Si", -10.72, -7.48, 6.38], ["Si", -10.72, -4.81, 6.38], ["Si", -9.53, -6.84, 8.51], ["Si", -9.5, -1.3, 8.53], ["Si", -8.34, -3.4, 6.38], ["Si", -8.34, -0.68, 6.38], ["Si", -7.17, -2.78, 8.54], ["Si", -7.15, 2.76, 8.51], ["Si", -13.11, 0.71, 10.64], ["Si", -1.18, -4.8, 6.38], ["Si", -11.91, 1.32, 12.75], ["Si", 0.0, -1.33, 8.52], ["Si", -10.72, 4.81, 10.64], ["Si", -10.73, 7.48, 10.65], ["Si", -9.53, 5.45, 12.77], ["Si", 2.38, 2.75, 8.52], ["Si", -8.34, 8.88, 10.65], ["Si", -13.11, -0.72, 14.9], ["Si", -7.15, 9.52, 12.77], ["Si", 0.03, -5.39, 12.8], ["Si", -10.72, 0.73, 14.92], ["Si", -10.7, 3.4, 14.9], ["Si", -9.53, 1.35, 17.03], ["Si", -9.53, 6.84, 17.03], ["Si", -8.33, 4.81, 14.9], ["Si", -8.34, 7.48, 14.9], ["Si", -7.15, 5.44, 17.03], ["Si", -7.17, 10.93, 17.03], ["Si", -5.96, 8.89, 14.9], ["Si", -10.75, -0.73, 19.14], ["Si", -9.53, 5.41, 4.26], ["Si", -14.3, -1.32, 8.52], ["Si", -8.34, 0.73, 19.14], ["Si", -13.13, -0.69, 6.38], ["Si", -11.92, -2.77, 8.54], ["Si", -11.91, 2.76, 8.52], ["Si", -10.73, 0.73, 6.38], ["Si", -10.72, 3.4, 6.39], ["Si", -9.53, 1.35, 8.52], ["Si", -9.54, 6.84, 8.52], ["Ti", -2.38, -8.17, 8.52], ["Ti", -1.19, 2.05, 10.64], ["Ti", -2.38, 0.0, 8.52], ["Ti", -3.57, -6.12, 14.91], ["Ti", 0.0, 4.09, 8.52], ["Ti", -1.19, -2.04, 14.9], ["Ti", -2.38, -4.09, 12.77], ["Ti", 0.01, 0.01, 12.78], ["Ti", -5.96, -10.22, 6.38], ["Ti", 2.38, 4.09, 12.78], ["Ti", -3.57, -6.14, 6.39], ["Ti", -4.76, -8.18, 4.25], ["Ti", -1.18, -2.04, 6.39], ["Ti", -2.38, -4.09, 4.25], ["Ti", 1.19, 2.05, 6.39], ["Ti", 0.0, 0.0, 4.26], ["Ti", -3.57, 6.14, 10.65], ["Ti", -4.77, 4.09, 8.52], ["Ti", -5.95, -2.04, 14.9], ["Ti", -7.15, -4.09, 12.77], ["Ti", -3.57, 2.05, 14.9], ["Ti", -4.76, 0.01, 12.77], ["Ti", -1.19, 6.14, 14.91], ["Ti", -2.38, 4.1, 12.78], ["Ti", -8.34, -6.13, 6.38], ["Ti", -4.76, -4.09, 17.03], ["Ti", -7.15, -4.09, 4.26], ["Ti", -3.57, 2.05, 6.39], ["Ti", -4.77, -0.01, 4.26], ["Ti", -5.96, -6.13, 10.65], ["Ti", -7.15, -8.18, 8.51], ["Ti", -3.57, -2.04, 10.65], ["Ti", -4.77, -4.08, 8.51], ["Ti", -10.72, -2.03, 14.9], ["Ti", -11.91, -4.08, 12.77], ["Ti", -8.34, 2.05, 14.9], ["Ti", -5.96, 6.15, 14.9], ["Ti", -7.15, 4.1, 12.77], ["Ti", -8.34, -2.03, 19.16], ["Ti", -4.77, 8.18, 12.77], ["Ti", -7.14, 0.01, 17.03], ["Ti", -8.34, 2.05, 6.39], ["Ti", -4.77, 4.09, 17.03], ["Ti", -5.96, 6.13, 6.39], ["Ti", -7.15, 4.09, 4.25], ["Ti", -8.34, -2.03, 10.66], ["Ti", -9.53, -4.09, 8.51], ["Ti", -5.95, 2.06, 10.65], ["Ti", -7.14, 0.0, 8.51], ["Ti", 1.19, -2.04, 10.64], ["Ti", 0.0, -4.09, 8.52], ["Ti", -8.34, 10.23, 14.9], ["Ti", -9.53, 8.19, 12.78], ["Ti", -10.72, 2.05, 19.17], ["Ti", -11.92, 0.01, 17.03], ["Ti", -13.11, 2.05, 6.39], ["Ti", -9.53, 4.11, 17.03], ["Ti", -10.72, 6.14, 6.38], ["Ti", -7.14, 8.18, 17.03], ["Ti", -13.11, -2.05, 10.64], ["Ti", -10.72, 2.05, 10.64], ["Ti", -11.91, 0.0, 8.51], ["Ti", -8.34, 6.14, 10.64], ["Ti", -9.53, 4.09, 8.52], ["Ta", -1.19, -6.13, 10.65], ["Ta", -3.57, -2.04, 2.12], ["Ta", -5.95, -2.04, 6.39], ["Ta", -9.53, 0.0, 12.77], ["Ta", -10.72, -2.04, 6.38], ["Ta", -14.3, -4.09, 8.51]]}, "notes_on_the_results": {"doubts": ["In r²SCAN, PBEsol and LDA a higher range of η moves the value by over 20%."]}, "run_times": ["relaxations with the learned potential PET-MAD, and not DFT, 4 runs (210 atoms): 32 to 37 s each on 4 vCPUs (Intel Xeon).", "PBEsol relaxation, in VASP, 4 runs (210 atoms): 601 to 1,286 s each on 32 vCPUs (AMD EPYC, Intel Xeon).", "r²SCAN single point with optical matrix elements, in VASP, 6 runs (210 atoms): 2,300 to 3,353 s each on 32 vCPUs (AMD EPYC, Intel Xeon).", "PBEsol single point with optical matrix elements, in VASP, 6 runs (210 atoms): 1,251 to 2,438 s each on 32 vCPUs (AMD EPYC, Intel Xeon).", "LDA single point with optical matrix elements, in VASP, 6 runs (210 atoms): 875 to 2,309 s each on 32 vCPUs (AMD EPYC, Intel Xeon)."]}